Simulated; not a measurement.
{"formula": "Sc2TaFe", "space_group": "P4mm", "property": "electric field gradients and quadrupole couplings", "method": {"name": "r²SCAN", "program": "dft", "known_error": "In our tests on 74 crystals, none a known magnet or with a U, 83 quadrupole couplings lay typically 10% from the measured ones, but small ones can be far off, and in four salts with nearly degenerate d orbitals Fe's Mössbauer splittings were mostly 1.6 to 3 times too large."}, "notes": ["The gradients are for atoms at rest. Vzz is the tensor's principal value of largest size. A coupling is the size of eQVzz/h, for the isotope's tabulated quadrupole moment Q (Stone, IAEA, INDC(NDS)-0833, 2021). A site's number counts its element's sites in the structure's order.", "Spin–orbit coupling is left out, which can move the gradients at and beside Ta. In our tests it moved some heavy elements' by next to nothing, and Bi's in Bi₂Se₃ by over half.", "The gradients are those of the magnetic state, whose order, uneven filling of the orbitals or slight distortion can give a site a gradient or an asymmetry that the structure's symmetry forbids. Where it makes a site's atoms differ, the largest is given. An NQR line leaves out the hyperfine field of that order, which would split it.", "The remaining notes are on the crystal's structure and ground state.", "r²SCAN puts the magnetic metals Cr, Fe and Co too low in energy beside many of their compounds, so one that has been made can seem unstable, most of all where that element is among its competing phases.", "r²SCAN can give a metal moments that are too large, or that the real one lacks, and can choose the wrong order."], "caution": "Some of these results are doubtful; see the notes after them.", "structure": {"cell": {"a": 3.126, "c": 7.895}, "sites": [["Sc", "1a", 0, 0, 0], ["Sc", "1b", 0.5, 0.5, 0.3536], ["Ta", "1a", 0, 0, 0.6127], ["Fe", "1b", 0.5, 0.5, 0.7826]], "relaxed_in": "r²SCAN", "starting_structure": "a calculated one from the Alexandria database"}, "values": {"sites": {"Sc1": {"Vzz_1e21_V_per_m2": -1.2, "asymmetry": 0.0, "Vzz_axis": "along c (towards a neighbouring Ta)", "isotope": "45Sc", "quadrupole_coupling_size_MHz": 6.36, "highest_NQR_line_MHz": 1.36}, "Sc2": {"Vzz_1e21_V_per_m2": -1.17, "asymmetry": 0.0, "Vzz_axis": "along c", "isotope": "45Sc", "quadrupole_coupling_size_MHz": 6.21, "highest_NQR_line_MHz": 1.33}, "Ta": {"Vzz_1e21_V_per_m2": 17.8, "asymmetry": 0.0, "isotope": "181Ta", "quadrupole_coupling_size_MHz": 1361, "highest_NQR_line_MHz": 292}, "Fe": {"Vzz_1e21_V_per_m2": -0.79, "asymmetry": 0.0}}}, "ground_state": {"method": "r²SCAN", "program": "dft", "energy_above_hull_meV_per_atom": 127, "magnetic_order": "ferromagnetic"}, "notes_on_the_results": {"notes": ["At Ta and Fe, a coarser mesh of k-points may change the gradient by up to a quarter, or by 0.04 × 10²¹ V/m² where it is small."]}, "run_times": {"this_property": ["r²SCAN single point with electric field gradients, 2 runs (4 atoms, spin-polarised): 40 s (5,054 k-points) and 2.5 min (12,500 k-points) on 16 vCPUs."]}}